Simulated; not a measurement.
{"formula": "MgCuAs", "space_group": "P4/nmm", "property": "point defect", "of": {"defect": "Ge on As's site"}, "method": {"name": "HSE06 supercell at one k-point, with the atoms held where r²SCAN left them after a search in PBEsol, and corrected for its size", "program": "VASP 6.6.1, with our DFT code for the band gap and the permittivities, and pydefect 0.10.1 for the correction"}, "notes": ["Charges from +1 to −1 were calculated, in a supercell of 48 atoms whose images lie 10.1 Å apart. There, at one mean-value k-point, away from Γ, VASP relaxed eight defect structures with PBEsol, and then, with r²SCAN, the best at each charge that the defect held. A relaxation stops, often at its first step in the second functional, once it is predicted to gain under 4 meV more in the first or 8 meV in the second, and that gain is counted. One that runs out of steps may have up to 50 meV left. The size correction (after Kumagai and Oba) uses a static permittivity of 22 to 26 by axis, from our DFT code's perturbation theory with r²SCAN. That functional gives this crystal a direct gap of only 0.12 eV, so the permittivity is a rough one, from a coarse k-mesh that avoids the points of high symmetry.", "Only the nearest neighbours are listed, so longer bonds may be left out.", "A shallow level's depth isn't the hybrid's own, since the model takes its mass and permittivity from the study in r²SCAN.", "The remaining notes are on the crystal's structure and ground state.", "A real form can lie above another if it is made at high pressure or temperature. DFT can also misrank two forms, as r²SCAN puts rutile above anatase, and hcp Co above bcc."], "caution": "The crystal's structure or ground state is in some doubt; see the notes after the results.", "structure": {"origin_choice": 2, "cell": {"a": 3.961, "c": 6.266}, "sites": [["Mg", "2c", 0.25, 0.25, 0.3209], ["Cu", "2a", 0.75, 0.25, 0], ["As", "2c", 0.25, 0.25, 0.7466]], "relaxed_in": "r²SCAN", "starting_structure": "a calculated one from the Materials Project"}, "values": {"host_band_gap_eV": 0.23, "stable_charges": [0, -1], "transition_levels": [{"charges": "0/-1", "above_valence_band_eV": 0.0, "below_conduction_band_eV": 0.23, "kind": "shallow acceptor"}]}, "ground_state": {"method": "r²SCAN", "program": "our DFT code", "energy_above_hull_meV_per_atom": 22, "magnetic_order": "none"}, "notes_on_the_results": {"notes": ["VASP then ran HSE06 on two of the defect's structures and on the perfect cell, with the atoms held. Those are the states that were stable in r²SCAN or might become so, and the hybrid hasn't tested any other charge. The valence-band top is the perfect cell's highest level, moved by r²SCAN's step from its k-point to the true top, and the gap of 0.2 eV is HSE06's by our DFT code.", "As the Fermi level rises through the gap, the defect's charge goes from 0 to −1. (0/−1) is shallow: no deeper state of its hole was found, and a hydrogen-like model with a calculated band mass of 0.26 free-electron masses binds it by under 0.01 eV. No positive state was found to be stable in the gap.", "Counting from the valence-band top, the study from r²SCAN's energies, in the same gap, has (0/−1) shallow, under 0.01 eV from the valence-band top by a hydrogen-like model.", "At a charge of −1, it has 4 Cu at 2.51 Å and 5 Mg at 2.64 to 2.79 Å, where As had 4 Cu at 2.54 Å and 5 Mg at 2.67 to 2.83 Å.", "The remaining notes are on the crystal's structure and ground state.", "Another structure of this formula, in space group Pnma, lies 7 meV per atom below the crystal.", "In r²SCAN, a gap as narrow as this crystal's is often half the real one, or less."], "on_the_method": {"known_error": "Only two deep acceptors' levels were checked, which were 0.06 and 0.13 eV deeper than measured."}}, "run_times": {"this_property": ["Our DFT code, r²SCAN single point (6 atoms, 96 k-points): 6 s on 4 vCPUs (AMD EPYC).", "Our DFT code, HSE06 single point with band energies, 2 runs (6 atoms, 245 k-points, bands at 5 k-points): 74 s to 1.7 min each on 16 vCPUs (AMD EPYC).", "Our DFT code, r²SCAN single point with band energies (6 atoms, 216 k-points, bands at 4 k-points): 7 s on 4 vCPUs (AMD EPYC).", "Our DFT code, r²SCAN DFPT permittivity and Born charges with their ground state (6 atoms, 108 k-points): 3.4 min on 4 vCPUs (AMD EPYC).", "Our DFT code, r²SCAN DFPT Γ-point phonons with their ground state (6 atoms, 108 k-points): 4.2 min on 4 vCPUs (AMD EPYC).", "pydefect, finite-size charge corrections, 9 runs: 2 s each on 4 vCPUs (AMD EPYC), summing to 18 s.", "Its runs, timed or not, include those on the perfect crystal, and the semilocal search for the defect's structures."]}}